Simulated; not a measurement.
{"film": "amorphous In–Zn oxide (In:Zn = 2:1)", "defect": "one added H", "method": "Plane-wave PAW DFT in VASP 6.6.1, with the potentials In_d, Ga_d_GW, Zn, O and H, at 450 eV, in a periodic amorphous cell of about 72 metal atoms, made self-consistent at the one k-point (¼, ¼, ¼). Each run begins with a rough one in PBEsol, which in a charged cell gives a BRMIX warning, as it starts from neutral atoms. Every run is a single point at a structure that r²SCAN relaxed in our DFT code, in a cell that a learned potential had quenched. A defect's structure is a minimum from a search about one site. It needn't be the lowest there, nor its charge the stable one. The cell has one defect for about 100 O, and a uniform background cancels any charge. Its O are matched to the perfect film's by the least movement, which also names any vacant site, and a distance from the defect is from the nearest of that site and its H. r²SCAN and LAK are meta-GGAs, and HSE06 is a screened hybrid. A shift is a core electron's binding energy, as XPS sees it, less its element's mean in the perfect cell. An initial-state shift has no hole, and is that of the depth of r²SCAN's 1s level, for the metals too. A shift with the hole comes from the cost in total energy of taking an electron from one atom's O 1s, In 3d, Ga 2p or Zn 2p shell and out of the cell, while the valence electrons relax, without spin, and the atoms and the other core electrons are held. That cost less the 1s level's depth is set against its mean over eight O, or two atoms of that metal, drawn at random from the perfect cell, and the difference is added to the initial-state shift. A defect's cell is aligned with the perfect one on the levels of the half of the atoms that lie furthest from the defect. The atoms described are any hydroxyl's O, the nearest metal to any H on metal and, where electrons are trapped, the nearby metal or pair of metals whose spheres gain most s electrons in r²SCAN. Beside an H, those must also match the metals that hold the electrons in our DFT code. If that leaves no O or no metal, the most changed one is added, which is that within 4 Å whose 1s level the defect moves most, up or down. In, Ga and Zn count as bonded to O within 2.65, 2.35 and 2.5 Å, and to H within 2.45, 2.2 and 2.25, and H to O within 1.3.", "film's_making": "The film is modelled by 8 cubic, periodic and stoichiometric cells of 168 atoms, with no surface and no hydrogen of their own. A learned potential cooled each from a melt, at 30 K/ps from 1,900 to 700 K, at no pressure. Most compositions were cooled more slowly, but those like this one then tend to crystallise. r²SCAN relaxed the cells to zero pressure, though a cube keeps a shear stress of about 1 GPa, and aged them: it put a vacancy (neutral, and +2) or a proton at each O, or a hydride beside each metal atom, relaxed, undid that and relaxed again, and kept any form that was over 0.04 eV lower with no O–O or metal–metal bond. A wider search can still find lower ones. A sputtered or ALD film isn't made so, and its structure may differ.", "known_errors": "An initial-state shift can have the wrong sign beside a defect: in our first 450 or so defects, r²SCAN's hole added 0.4 to 1.0 eV at a hydroxyl, and took 0.3 to 1.0 eV from a metal with trapped electrons, 0.2 ± 0.1 from a hydride's metal and 0.1 ± 0.2 from an O beside a vacancy. Beside a charged defect that was alone, with no free carriers, the shifts would be roughly 0.2 eV higher for each positive charge and lower for each negative one, which can be 100% of them, and that isn't added. The few drawn atoms leave the zero of the shifts with a hole unsure by about 0.04 eV, or 8% of a shift of 0.5 eV. In five defects' cells, a cutoff of 600 eV or four k-points moved r²SCAN's shifts by at most 0.01 eV, or 2% of their mean size. Between gases, such shifts were within about 5% of those of PySCF with all electrons, though each metal had only two or three gases. No larger cell was tried, and no second code has repeated a film.", "lab_check": "Against hydroxyls' measured O 1s shifts in eight crystalline hydroxides and oxyhydroxides, r²SCAN's were 14% (0.16 eV) off on average, mostly too small, which passes our bar of 25%. LAK's and HSE06's were 12% off. In amorphous InGaZnO₄, ZnGa₂O₄ and ZnAl₂O₄, seven separations of O 1s from a metal's line, less the same in that metal's own oxide, were 92% (0.23 eV) off in r²SCAN, which misses that bar, though the sources themselves scatter by 0.1 to 0.3 eV. The shifts of metal–metal bonds in GaSe and InSe had the right sign and were 33% too small, but are too few for a test. No shift at a vacancy or a hydride was checked.", "series": "XPS shifts: added H atoms in amorphous In–Zn oxide (In:Zn = 2:1)", "cell": {"name": "cell 5, site 141", "atoms_with_no_defect": "In48 Zn24 O96", "side_Å": 12.98, "film's_density_g/cm³": 6.48}, "charge": "−1", "hydrogen_is": "H on metal", "atoms_within_4_Å_of_the_defect_or_described_below,_by_their_numbers_in_this_cell,_xyz_in_Å": "H 168: 0.00 0.00 0.00; Zn 51: 1.04 1.18 -0.46; Zn 67: -1.72 -1.61 0.24; O 79: -0.75 2.21 -1.35; In 44: -2.37 1.22 -0.48; O 145: -2.54 -0.01 1.26; O 161: 2.23 0.09 -1.82; O 141: -0.75 -2.27 1.73; O 164: -2.55 -0.77 -1.28; O 143: 2.67 1.09 0.93; O 146: 0.08 1.05 2.84; O 154: 1.98 -2.39 -0.10; In 9: 2.95 -0.95 1.10; O 114: -0.43 -2.17 -2.50; In 24: 1.65 -1.95 -2.27; In 45: -0.05 -0.96 3.32; O 72: -2.01 2.76 0.96; Zn 54: 0.67 -3.37 0.91; O 112: 1.51 3.23 -0.25; Zn 63: 1.92 1.57 2.77; In 42: -2.04 1.51 2.71; O 119: 1.90 -1.54 2.80; In 47: -1.90 -0.86 -3.36", "about_this_form": ["This form came from a search for H on metal, which usually isn't the lowest at this charge: in r²SCAN a hydroxyl beside a metal–metal bond is often lower."], "atoms": [{"line": "O 1s of atom 143", "is": "the most changed O within 4 Å", "neighbours_(and_how_many_O_each_metal_has)": "Zn at 2.04 Å (4 O), In at 2.07 Å (5 O), In at 2.11 Å (5 O), Zn at 2.15 Å (4 O)", "from_the_defect_Å": 3.03, "in_the_perfect_film": "Zn at 2.06 Å (4 O), In at 2.08 Å (5 O), Zn at 2.13 Å (4 O), In at 2.16 Å (5 O)", "moved_from_there_Å": 0.17, "initial-state_shift_in_r²SCAN_eV": 0.35, "of_which_the_change_from_the_perfect_film_eV": -0.38, "shift_with_the_hole_eV": {"r²SCAN": 0.41, "LAK": 0.41, "HSE06": 0.42}}, {"line": "Zn 2p of atom 51", "is": "the nearest metal to an H on metal", "neighbours": "O at 2.11, 2.12, 2.15 and 2.25 Å; H at 1.64 Å; nearest metal Zn at 3.14 Å", "from_the_defect_Å": 1.64, "in_the_perfect_film": "O at 1.91, 2.01, 2.06 and 2.06 Å; nearest metal Zn at 2.93 Å", "moved_from_there_Å": 0.35, "initial-state_shift_in_r²SCAN_eV": 0.24, "of_which_the_change_from_the_perfect_film_eV": -0.05, "shift_with_the_hole_eV": {"r²SCAN": 0.0, "LAK": 0.01, "HSE06": -0.03}}], "other_atoms_within_4_Å": {"columns": "the atom (and its neighbours), its distance from the defect in Å, its initial-state shift in r²SCAN, and the change in that from the perfect film, in eV", "rows": ["Zn 67 (4 O) 2.37 0.05 -0.10", "O 79 (In3Zn) 2.69 -0.07 -0.32", "In 44 (5 O) 2.71 -0.07 -0.08", "O 145 (In3Zn) 2.83 -0.57 -0.18", "O 161 (In2Zn2, was InZn2) 2.88 -0.04 0.32", "O 141 (In2Zn2) 2.95 0.10 -0.11", "O 164 (In3Zn) 2.96 0.10 -0.08", "O 146 (In2Zn) 3.03 -0.49 -0.27", "O 154 (In3Zn) 3.11 -0.08 -0.09", "In 9 (5 O) 3.29 -0.01 -0.10", "O 114 (In3, was In3Zn) 3.33 -0.44 -0.11", "In 24 (6 O) 3.42 -0.24 0.14", "In 45 (6 O, was 5 O) 3.46 -0.18 -0.24", "O 72 (In3Zn) 3.55 -0.28 -0.02", "Zn 54 (4 O) 3.55 -0.06 -0.08", "O 112 (In2Zn2) 3.57 -0.23 -0.12", "Zn 63 (4 O) 3.72 -0.06 -0.32", "In 42 (6 O) 3.72 -0.39 -0.11", "O 119 (In3) 3.72 -0.21 -0.17", "In 47 (5 O) 3.96 0.01 -0.10"]}, "initial-state_shifts_in_r²SCAN_of_the_cell's_96_O": {"mean_change_from_the_perfect_film_of_the_12_within_4_Å_eV": -0.13, "greatest_eV": {"here": 0.66, "at_the_same_sites_in_the_perfect_film": 0.73}, "number_over_+0.8_eV": {"here": 0, "at_the_same_sites_in_the_perfect_film": 0}}, "rough_addition_to_the_shifts_beside_the_defect_if_it_were_alone,_with_no_background_or_free_carriers,_as_a_point_charge_in_the_film's_calculated_static_permittivity_eV": -0.18, "mean_seconds_for_one_hole_on_16_vCPUs,_with_the_last_two_starting_from_r²SCAN's_orbitals": {"the start in PBEsol": 202, "r²SCAN": 500, "LAK": 482, "HSE06": 2206}, "run_times": ["r²SCAN ground state, with core levels and field gradients, in VASP, 2 runs (168 to 169 atoms): 773 to 785 s each on 16 vCPUs (AMD EPYC).", "single points with a core hole in r²SCAN, then LAK, then HSE06, in VASP, 2 runs (169 atoms): 3,206 to 3,576 s each on 16 vCPUs (AMD EPYC, Intel Xeon).", "LAK ground state, with core levels and field gradients, in VASP (169 atoms): 554 s on 16 vCPUs (Intel Xeon).", "HSE06 ground state, with core levels and field gradients, in VASP (169 atoms): 2,710 s on 16 vCPUs (AMD EPYC)."]}